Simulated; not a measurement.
{"material": "amorphous InTaO₄ on monolayer MoS₂", "family": "amorphous insulators on monolayer channels", "design": {"channel": "MoS2", "host": "In", "guest": "Ta", "share": 0.5, "nitrogen": 0}, "what": "one periodic stack of amorphous InTaO₄ and monolayer MoS₂, with two interfaces", "formula": "In19Mo12Ta19H8O80S24", "method": "A stack is periodic, with one perfect trigonal prismatic sheet of 12 formula units between the two faces of a film of the insulator. The film was melted and quenched alone by the learned potential PET-MAD, with every mass set to 25 u, and four hydrogens on each face, which extra anions balance (two H₂O in an oxide). Restraints kept it within 21 Å, the anions apart, and each hydrogen on an anion near its face. That potential, with D3's dispersion, laid the sheet on the film and set the stack's height. Then r²SCAN+rVV10 relaxed its atoms for up to about eight steps at Γ, and r²SCAN at one other k-point lined up the sheet and the film's middle by the potentials at their atoms. The insulator's edges are medians over 6 cells of the glass alone, which PET-MAD quenched and r²SCAN relaxed. They are from PBE0 with 1/ε∞ of exact exchange, in one snapshot of PET-MAD's zero-point and 300 K vibrations. The sheet is cut from the 2H crystal, as r²SCAN+rVV10 relaxes that. Its edges are the free sheet's in HSE06, each moved as spin–orbit coupling moves r²SCAN's. The code is our DFT code, but for the crystal, the spin–orbit shifts and the glass's ε∞, which are VASP's.", "check_against_measurements": {"summary": "This method failed its check, against 20 barriers for holes by photoemission on MoS₂ and WS₂ of one or more layers. A change of insulator was 1.31 eV off (root mean square), where 0.5 was allowed and predicting no change gives 1.28. The values were 1.0 eV off, and the worst, one each of TiO₂ and ZnO, 2.5 eV. Three changes of channel on silica were 0.95 eV off, against 0.57. Six conduction edges by internal photoemission were from 0.4 eV too low to 1.4 eV too high. These figures are from before hydrogen was tethered to the anions in the melt. The channel's gap, which the barrier for electrons subtracts, is unchecked, as are the density, the permittivity and the bonds.", "properties": {}}, "caveats": ["The barriers rest on the dipoles of the film's faces, which the potential and the assumed amount of hydrogen set, and the standard errors leave that out. The potential feels no long-range field, and nothing keeps a film unpolarised. So a stack's barriers are for the film's middle, between faces whose own can differ by 2 eV. An insulator that is grown on a sheet may meet it quite differently, and its screening of the sheet's gap isn't included.", "A stack has a gap if r²SCAN gives it over 0.3 eV at its one k-point. The others are averaged in, and the mean is unsound if they are the majority.", "By our own rule, a cell is partly crystallised if its cations' strongest Bragg peak is over half a perfect crystal's. Glassy ones have 0.15 to 0.4 of it, and some lie between.", "The hybrid's gaps of these glasses can miss those of real films by about 2 eV either way. Silica's is 9.9 eV against a measured 8.9 (Afanas'ev and Stesmans, 2000).", "The quick quench leaves defects in some films, such as molecules of water, or silicon with under four anions."], "this_stack": {"electron_barrier_ev": 0.518, "hole_barrier_ev": 2.11, "r2scan_gap_at_one_k_point_ev": 2.066}, "mean_of_all_stacks": {"electron_barrier_ev": 0.655, "hole_barrier_ev": 1.969, "percent_with_a_gap": 100.0}, "partly_crystallised": false, "strongest_bragg_peak_of_the_cations": 0.269, "closest_pair_across_without_hydrogen": {"atoms": "S–O", "angstrom": 2.97}, "hydrogens_on_no_anion": 0, "oxygens_with_two_or_more_hydrogens": 1, "quench_ps": 15.6, "structure_from_learned_potential": {"lattice_angstrom": [[11.0, 0.0, 0.0], [-5.5, 9.526, 0.0], [0.0, 0.0, 27.586]], "sites_fractional": [["Mo", 0.1786, 0.6821, 0.0564], ["S", 0.8453, 0.3488, 0.0004], ["S", 0.8466, 0.3503, 0.1132], ["Mo", 0.3456, 0.0152, 0.0568], ["S", 0.0122, 0.6822, 0.0002], ["S", 0.0125, 0.6824, 0.1129], ["Mo", 0.1788, 0.1816, 0.0565], ["S", 0.8464, 0.8496, 0.0001], ["S", 0.8453, 0.8481, 0.1128], ["Mo", 0.3451, 0.5148, 0.056], ["S", 0.0122, 0.1824, 0.0004], ["S", 0.0131, 0.183, 0.113], ["Mo", 0.5117, 0.8491, 0.0562], ["S", 0.1779, 0.5152, 1.0], ["S", 0.1795, 0.516, 0.1127], ["Mo", 0.5121, 0.3477, 0.0565], ["S", 0.1792, 0.0152, 0.0004], ["S", 0.1786, 0.0155, 0.113], ["Mo", 0.6794, 0.6818, 0.056], ["S", 0.3454, 0.3474, 0.0], ["S", 0.3454, 0.349, 0.1128], ["Mo", 0.8464, 0.0158, 0.0568], ["S", 0.5125, 0.6825, 0.9996], ["S", 0.5123, 0.682, 0.1117], ["Mo", 0.679, 0.1836, 0.0572], ["S", 0.3452, 0.8492, 0.0001], ["S", 0.3448, 0.8482, 0.1128], ["Mo", 0.8461, 0.5154, 0.0566], ["S", 0.5124, 0.181, 0.0005], ["S", 0.5115, 0.1821, 0.1133], ["Mo", 0.0125, 0.8486, 0.0566], ["S", 0.6793, 0.5145, 0.0001], ["S", 0.679, 0.5157, 0.1127], ["Mo", 0.0119, 0.3489, 0.0566], ["S", 0.6797, 0.0179, 0.0014], ["S", 0.6793, 0.0163, 0.1128], ["Ta", 0.8327, 0.0826, 0.557], ["O", 0.2303, 0.5457, 0.6476], ["O", 0.3384, 0.0632, 0.3524], ["In", 0.9899, 0.539, 0.54], ["In", 0.8739, 0.7356, 0.4407], ["O", 0.4161, 0.2686, 0.7048], ["In", 0.3756, 0.3795, 0.4454], ["O", 0.8329, 0.4377, 0.2626], ["Ta", 0.3236, 0.6593, 0.5974], ["Ta", 0.9552, 0.572, 0.7704], ["O", 0.7845, 0.0386, 0.6886], ["In", 0.6056, 0.4666, 0.7209], ["O", 0.3046, 0.3276, 0.2834], ["O", 0.6009, 0.2308, 0.6528], ["O", 0.2607, 0.2703, 0.6227], ["O", 0.437, 0.7656, 0.5237], ["Ta", 0.481, 0.1314, 0.7229], ["O", 0.7775, 0.9036, 0.292], ["Ta", 0.5831, 0.7674, 0.4832], ["O", 0.3273, 0.8432, 0.4147], ["O", 0.6883, 0.3321, 0.3641], ["O", 0.5029, 0.9703, 0.7237], ["O", 0.3427, 0.0364, 0.769], ["O", 0.9841, 0.1923, 0.6092], ["In", 0.2153, 0.4866, 0.7223], ["O", 0.1656, 0.5062, 0.5534], ["O", 0.7927, 0.0533, 0.8065], ["Ta", 0.5887, 0.615, 0.6177], ["O", 0.5747, 0.4872, 0.7984], ["Ta", 0.9729, 0.1259, 0.6752], ["O", 0.6017, 0.1294, 0.426], ["O", 0.5226, 0.7498, 0.6308], ["Ta", 0.087, 0.4498, 0.4172], ["O", 0.0591, 0.0507, 0.3335], ["O", 0.666, 0.9426, 0.8988], ["O", 0.7196, 0.7254, 0.6697], ["Ta", 0.8743, 0.9519, 0.3503], ["O", 0.3223, 0.7075, 0.7301], ["O", 0.5126, 0.2906, 0.4664], ["O", 0.2991, 0.5008, 0.7957], ["O", 0.8208, 0.1026, 0.3567], ["O", 0.2846, 0.9661, 0.4828], ["O", 0.5935, 0.1076, 0.8386], ["O", 0.0206, 0.4731, 0.7405], ["O", 0.24, 0.1381, 0.4238], ["O", 0.8527, 0.4765, 0.8237], ["In", 0.6618, 0.518, 0.3612], ["In", 0.1785, 0.3329, 0.5676], ["Ta", 0.4881, 0.5984, 0.7892], ["O", 0.122, 0.7855, 0.6814], ["O", 0.365, 0.8396, 0.6285], ["O", 0.9808, 0.2076, 0.5166], ["Ta", 0.2195, 0.8775, 0.6246], ["In", 0.5466, 0.1153, 0.3481], ["O", 0.3354, 0.045, 0.6685], ["O", 0.4153, 0.5435, 0.5798], ["O", 0.0103, 0.8129, 0.6038], ["O", 0.5586, 0.4423, 0.6431], ["In", 0.7619, 0.079, 0.4313], ["Ta", 0.6285, 0.9369, 0.83], ["O", 0.4933, 0.5828, 0.467], ["O", 0.4574, 0.5739, 0.2144], ["In", 0.9261, 0.7757, 0.6784], ["O", 0.0321, 0.449, 0.3527], ["In", 0.3631, 0.1528, 0.519], ["O", 0.8751, 0.3142, 0.4347], ["O", 0.5906, 0.8433, 0.4221], ["O", 0.7914, 0.7482, 0.3716], ["O", 0.862, 0.4617, 0.6022], ["O", 0.4579, 0.6383, 0.3173], ["O", 0.0218, 0.9903, 0.6827], ["O", 0.6272, 0.5087, 0.2871], ["O", 0.899, 0.9933, 0.4233], ["O", 0.5985, 0.8017, 0.7708], ["O", 0.1431, 0.3141, 0.4255], ["O", 0.5641, 0.7193, 0.8508], ["Ta", 0.4576, 0.5081, 0.2766], ["O", 0.4777, 0.5662, 0.7199], ["In", 0.6431, 0.3289, 0.8289], ["O", 0.2631, 0.2709, 0.5096], ["O", 0.517, 0.2843, 0.5708], ["O", 0.8167, 0.9182, 0.5812], ["In", 0.2656, 0.7633, 0.4897], ["Ta", 0.3111, 0.8397, 0.7672], ["O", 0.4078, 0.8478, 0.821], ["Ta", 0.6926, 0.3001, 0.5926], ["In", 0.5964, 0.8485, 0.6976], ["O", 0.2896, 0.0545, 0.5861], ["O", 0.1888, 0.7368, 0.5663], ["Ta", 0.699, 0.3286, 0.4496], ["In", 0.4214, 0.749, 0.3712], ["O", 0.1169, 0.7424, 0.7879], ["Ta", 0.905, 0.813, 0.5498], ["O", 0.6801, 0.1622, 0.2828], ["O", 0.8326, 0.5994, 0.7273], ["O", 0.7105, 0.9923, 0.5026], ["O", 0.4893, 0.9147, 0.3259], ["In", 0.8457, 0.304, 0.3262], ["Ta", 0.3972, 0.2281, 0.6344], ["In", 0.265, 0.2114, 0.3456], ["O", 0.7605, 0.7804, 0.4921], ["O", 0.7198, 0.6458, 0.5717], ["O", 0.0332, 0.9727, 0.5169], ["Ta", 0.2494, 0.963, 0.4128], ["O", 0.7567, 0.5182, 0.4289], ["O", 0.9386, 0.6886, 0.5099], ["O", 0.4419, 0.3977, 0.3742], ["O", 0.7566, 0.3493, 0.5159], ["O", 0.0654, 0.8362, 0.4066], ["O", 0.0929, 0.2748, 0.7121], ["O", 0.5317, 0.8382, 0.212], ["O", 0.542, 0.3049, 0.8917], ["In", 0.0712, 0.1265, 0.4662], ["O", 0.6312, 0.2924, 0.7535], ["In", 0.6312, 0.9543, 0.271], ["O", 0.0841, 0.575, 0.4685], ["O", 0.7139, 0.1431, 0.5837], ["O", 0.2745, 0.5804, 0.4075], ["H", 0.7682, 0.3529, 0.2451], ["H", 0.486, 0.6755, 0.2092], ["H", 0.5514, 0.8916, 0.1825], ["H", 0.7734, 0.4788, 0.2698], ["H", 0.7308, 0.0351, 0.9105], ["H", 0.5533, 0.7021, 0.8851], ["H", 0.5028, 0.0706, 0.8539], ["H", 0.5075, 0.3698, 0.8926]]}, "structure_after_r2scan": {"lattice_angstrom": [[11.0, 0.0, 0.0], [-5.5, 9.526, 0.0], [0.0, 0.0, 27.586]], "sites_fractional": [["Mo", 0.1888, 0.7038, 0.0528], ["S", 0.8545, 0.37, 0.9967], ["S", 0.8565, 0.3722, 0.1101], ["Mo", 0.3555, 0.0372, 0.0533], ["S", 0.022, 0.7039, 0.9962], ["S", 0.0224, 0.7042, 0.1094], ["Mo", 0.1889, 0.2039, 0.0527], ["S", 0.856, 0.8715, 0.9961], ["S", 0.8551, 0.8697, 0.1095], ["Mo", 0.3552, 0.5368, 0.0523], ["S", 0.0216, 0.2038, 0.9964], ["S", 0.0229, 0.2042, 0.1096], ["Mo", 0.5218, 0.8705, 0.0527], ["S", 0.1879, 0.5367, 0.9961], ["S", 0.1896, 0.5375, 0.1094], ["Mo", 0.522, 0.3704, 0.0529], ["S", 0.1894, 0.0371, 0.9963], ["S", 0.1884, 0.0373, 0.1095], ["Mo", 0.6891, 0.704, 0.0524], ["S", 0.3558, 0.3699, 0.9959], ["S", 0.3551, 0.3706, 0.1092], ["Mo", 0.8558, 0.0373, 0.0533], ["S", 0.5222, 0.7043, 0.9956], ["S", 0.522, 0.703, 0.1084], ["Mo", 0.6887, 0.205, 0.0541], ["S", 0.3555, 0.8711, 0.9962], ["S", 0.3551, 0.8699, 0.1095], ["Mo", 0.8555, 0.5375, 0.053], ["S", 0.5226, 0.2033, 0.997], ["S", 0.5211, 0.2043, 0.1103], ["Mo", 0.0221, 0.8706, 0.0529], ["S", 0.6887, 0.5365, 0.9961], ["S", 0.6886, 0.5378, 0.1094], ["Mo", 0.022, 0.3706, 0.0531], ["S", 0.6892, 0.0399, 0.9977], ["S", 0.6886, 0.0367, 0.1099], ["Ta", 0.8287, 0.0774, 0.5584], ["O", 0.2235, 0.5389, 0.6487], ["O", 0.3341, 0.0585, 0.3533], ["In", 0.9834, 0.5311, 0.5408], ["In", 0.8685, 0.7317, 0.4419], ["O", 0.4132, 0.2593, 0.7064], ["In", 0.3696, 0.3726, 0.4472], ["O", 0.8313, 0.438, 0.2643], ["Ta", 0.3171, 0.652, 0.5988], ["Ta", 0.9545, 0.5662, 0.7701], ["O", 0.7849, 0.0327, 0.6878], ["In", 0.6015, 0.4571, 0.7224], ["O", 0.3012, 0.3245, 0.2843], ["O", 0.6006, 0.2243, 0.6557], ["O", 0.254, 0.2628, 0.6266], ["O", 0.4296, 0.7573, 0.5244], ["Ta", 0.4822, 0.1232, 0.7234], ["O", 0.7751, 0.9016, 0.293], ["Ta", 0.5773, 0.7618, 0.4842], ["O", 0.3201, 0.8355, 0.4154], ["O", 0.6843, 0.3272, 0.3658], ["O", 0.5067, 0.9646, 0.7252], ["O", 0.3422, 0.0261, 0.7694], ["O", 0.9822, 0.1878, 0.61], ["In", 0.2163, 0.4823, 0.7243], ["O", 0.1605, 0.4999, 0.5544], ["O", 0.7955, 0.0447, 0.8028], ["Ta", 0.5819, 0.6059, 0.6192], ["O", 0.5717, 0.4781, 0.8], ["Ta", 0.9743, 0.1221, 0.6762], ["O", 0.5958, 0.1242, 0.4276], ["O", 0.5159, 0.7411, 0.6315], ["Ta", 0.0812, 0.4431, 0.4183], ["O", 0.0549, 0.0459, 0.3352], ["O", 0.6859, 0.94, 0.8972], ["O", 0.7135, 0.7195, 0.6705], ["Ta", 0.8694, 0.947, 0.3516], ["O", 0.3253, 0.7034, 0.7303], ["O", 0.5076, 0.2852, 0.4684], ["O", 0.2985, 0.497, 0.7982], ["O", 0.8131, 0.0957, 0.3584], ["O", 0.2814, 0.9604, 0.4835], ["O", 0.6024, 0.1022, 0.8394], ["O", 0.0191, 0.4674, 0.7397], ["O", 0.2361, 0.1325, 0.4256], ["O", 0.8532, 0.4697, 0.8233], ["In", 0.6558, 0.5118, 0.3627], ["In", 0.177, 0.3284, 0.5699], ["Ta", 0.4873, 0.5911, 0.791], ["O", 0.1173, 0.7785, 0.6829], ["O", 0.3606, 0.8334, 0.629], ["O", 0.9747, 0.2014, 0.5175], ["Ta", 0.2137, 0.8701, 0.626], ["In", 0.5425, 0.1092, 0.3497], ["O", 0.3349, 0.037, 0.6695], ["O", 0.4075, 0.5327, 0.5814], ["O", 0.0025, 0.8038, 0.6052], ["O", 0.5558, 0.4327, 0.6438], ["In", 0.7568, 0.0737, 0.4332], ["Ta", 0.6362, 0.9317, 0.8297], ["O", 0.4877, 0.5771, 0.4674], ["O", 0.4571, 0.5697, 0.2149], ["In", 0.9209, 0.7708, 0.6799], ["O", 0.0259, 0.4434, 0.354], ["In", 0.3572, 0.1446, 0.5207], ["O", 0.8703, 0.3082, 0.4361], ["O", 0.5848, 0.8372, 0.4231], ["O", 0.7854, 0.7424, 0.3726], ["O", 0.8582, 0.4588, 0.6039], ["O", 0.4566, 0.6343, 0.3181], ["O", 0.0227, 0.9857, 0.683], ["O", 0.6234, 0.5028, 0.2886], ["O", 0.8935, 0.9868, 0.4246], ["O", 0.5992, 0.7925, 0.771], ["O", 0.1386, 0.3084, 0.4271], ["O", 0.5687, 0.7128, 0.8518], ["Ta", 0.4551, 0.504, 0.2773], ["O", 0.472, 0.554, 0.721], ["In", 0.6437, 0.3226, 0.8297], ["O", 0.2581, 0.2639, 0.5117], ["O", 0.5105, 0.2716, 0.5731], ["O", 0.8125, 0.9123, 0.5823], ["In", 0.2593, 0.7571, 0.4907], ["Ta", 0.313, 0.8327, 0.7695], ["O", 0.4132, 0.8419, 0.8224], ["Ta", 0.6894, 0.2963, 0.5955], ["In", 0.5961, 0.8423, 0.6983], ["O", 0.2776, 0.0471, 0.5879], ["O", 0.182, 0.7302, 0.5675], ["Ta", 0.6935, 0.3241, 0.4511], ["In", 0.416, 0.7426, 0.3721], ["O", 0.1191, 0.731, 0.7898], ["Ta", 0.8986, 0.805, 0.5511], ["O", 0.6752, 0.157, 0.2843], ["O", 0.8293, 0.593, 0.7278], ["O", 0.7043, 0.986, 0.5043], ["O", 0.4859, 0.9092, 0.3271], ["In", 0.8402, 0.3004, 0.3266], ["Ta", 0.3907, 0.2195, 0.6362], ["In", 0.2602, 0.2064, 0.3462], ["O", 0.7546, 0.7743, 0.4935], ["O", 0.7124, 0.6384, 0.5728], ["O", 0.027, 0.9648, 0.5179], ["Ta", 0.2442, 0.9575, 0.4135], ["O", 0.7494, 0.513, 0.4305], ["O", 0.9329, 0.6819, 0.5108], ["O", 0.4363, 0.3902, 0.3758], ["O", 0.754, 0.3467, 0.5173], ["O", 0.0597, 0.831, 0.4075], ["O", 0.0931, 0.2698, 0.7139], ["O", 0.5305, 0.8375, 0.2119], ["O", 0.5323, 0.2869, 0.8903], ["In", 0.0658, 0.1202, 0.4677], ["O", 0.6299, 0.2852, 0.7545], ["In", 0.6267, 0.9497, 0.2717], ["O", 0.079, 0.5687, 0.4692], ["O", 0.7122, 0.1409, 0.5853], ["O", 0.2689, 0.5727, 0.4078], ["H", 0.7745, 0.36, 0.2428], ["H", 0.4858, 0.6706, 0.2091], ["H", 0.5668, 0.889, 0.1821], ["H", 0.7686, 0.4761, 0.2709], ["H", 0.7555, 0.0316, 0.9084], ["H", 0.5637, 0.6972, 0.8863], ["H", 0.516, 0.0671, 0.8577], ["H", 0.4877, 0.3432, 0.8906]]}, "definitions": "The barrier for holes is the channel's valence edge less the insulator's, and that for electrons is the insulator's conduction edge less the channel's. By our own rule, the glass's valence edge passes over one filled level for every 20 anions, which in oxides usually puts it 0.2 to 0.7 eV under the highest, and with nitrogen can put it further. Its conduction edge passes over up to as many empty levels that are spread over fewer than ten atoms.", "run_times": ["r²SCAN and HSE06 on the channel in our DFT code, 2 runs (3 to 12 atoms): 8 to 30 s each on 16 vCPUs (AMD EPYC, Intel Xeon).", "melt, quench and vibrations of the glass with PET-MAD, 6 runs (108 atoms): 1,815 to 2,124 s each on 4 vCPUs (AMD EPYC).", "r²SCAN relaxation of the glass in our DFT code, 6 runs (108 atoms): 241 to 476 s each on 16 vCPUs (AMD EPYC).", "levels of the glass in our DFT code, once with HSE06 and twice with dielectric-dependent PBE0, 6 runs (108 atoms): 308 to 527 s each on 16 vCPUs (AMD EPYC, Intel Xeon).", "melt and quench of the film with PET-MAD, 16 runs (126 atoms): 1,960 to 2,379 s each on 4 vCPUs (AMD EPYC).", "relaxation of the sheet on the film with PET-MAD and D3, 16 runs (162 atoms): 306 to 633 s each on 4 vCPUs (AMD EPYC, Intel Xeon).", "r²SCAN+rVV10 relaxation of the stack in our DFT code, 16 runs (162 atoms): 56 to 187 s each on 16 vCPUs (AMD EPYC, Intel Xeon)."]}